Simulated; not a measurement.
{"formula": "Ra3OsO7", "space_group": "P4/mbm", "property": "band gap", "method": {"name": "HSE06, without phonons or spin–orbit coupling", "program": "dft", "known_error": "In our tests on 13 compounds of Ru, Rh or Os without moments, to which it gave under 2.3 eV, HSE06's gap was always wider than the measured one, by 0.35 eV on average."}, "notes": ["Spin–orbit coupling, which is left out, may narrow this gap.", "The remaining notes are on the crystal's structure and ground state.", "Nearly all the compounds of Ra from which the hull is built are copies of like elements' compounds, so a missing competing phase is likelier than usual.", "The ground state's two gaps alone don't show whether spin–orbit coupling has inverted the bands."], "structure": {"cell": {"a": 7.988, "c": 5.851}, "sites": [["Ra", "2a", 0, 0, 0], ["Ra", "4h", 0.1851, 0.6851, 0.5], ["Os", "2d", 0, 0.5, 0], ["O", "2b", 0, 0, 0.5], ["O", "4g", 0.1637, 0.6637, 0], ["O", "8k", 0.3855, 0.8855, 0.226]], "relaxed_in": "r²SCAN", "starting_structure": "a guess, made by putting other elements into another crystal's structure, with its cell estimated from like compounds, by learned potentials and a fit to DFT's volumes"}, "values": {"band_gap_eV": 0.95, "gap_type": "indirect", "valence_top_at": "Γ", "conduction_bottom_at": "Z", "least_direct_gap_eV": 1.01, "least_direct_gap_at": "Z", "band_gap_with_spin_orbit_eV": null}, "ground_state": {"method": "r²SCAN", "program": "dft", "energy_above_hull_meV_per_atom": 9, "band_gap_eV": 0.32, "band_gap_with_spin_orbit_eV": 0.21, "magnetic_order": "none"}, "notes_on_the_results": {"notes": ["HSE06 with spin–orbit coupling gave no result. By the plan of the DFT code, the quick way to the hybrid's levels with spin–orbit coupling needs more memory than this cell's run had here, and no run with more gave a result. Another build or program may need far less."]}, "run_times": {"this_property": ["HSE06 single point with band energies, 2 runs (22 atoms): 32 s (16 k-points, bands at 1 k-point) and 50 s (36 k-points, bands at 3 k-points) on 32 vCPUs (Intel Xeon).", "HSE06 single point (22 atoms, 16 k-points): 16 s on 16 vCPUs (Intel Xeon).", "HSE06 single point (22 atoms, 36 k-points): 53 s on 32 vCPUs (Intel Xeon).", "HSE06+SOC single point (22 atoms, 36 k-points): 25 min on 32 vCPUs (Intel Xeon).", "The DFT code, check of an input that wasn't run, unfinished: 41 s on 32 vCPUs (Intel Xeon).", "r²SCAN+SOC single point with band energies (22 atoms, 48 k-points, with a search for the band edges over many further k-points): 7.8 min on 16 vCPUs (Intel Xeon).", "Together these used 17 vCPU-hours.", "Of these, the runs added for a study of the band edges with spin–orbit coupling (methods run: r²SCAN+SOC) used 2.1 vCPU-hours.", "A calculation may also rest on runs that weren't added for it."]}}